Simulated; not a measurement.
{"formula": "Fr2KGa9", "space_group": "I-4m2", "property": "refractive index and optical absorption", "method": {"name": "r²SCAN by independent particles, moved to HSE06's gap, without excitons, local fields, phonons or spin–orbit coupling", "program": "dft", "known_error": "In our tests on 54 crystals with direct gaps over 1.2 eV, it missed the refractive index measured below the gap by 3% on average, while Abbe numbers were about a quarter too high, and absorption near the edge was often only half the measured."}, "notes": ["Coordinates of k are in the reciprocal axes of the conventional cell.", "The remaining notes are on the crystal's structure and ground state.", "Nearly all the compounds of Fr from which the hull is built are copies of like elements' compounds, so a missing competing phase is likelier than usual."], "caution": "The crystal's structure or ground state is in some doubt; see the notes after the results.", "values": {"refractive_index_at_long_wavelengths": 5.14, "electronic_permittivity": 26.4, "refractive_index_at_589_nm": 4.79, "refractive_index_at_589_nm_by_polarisation": {"across c": 4.37, "along c": 5.53}, "birefringence_at_long_wavelengths": 0.87, "birefringence_at_589_nm": 1.157, "abbe_number": null, "onset_of_direct_absorption_at_1_per_μm_eV": 0.72, "onset_above_band_gap_eV": 0.2, "onset_of_direct_absorption_at_10_per_μm_eV": 0.93, "direct_absorption_at_589_nm_per_μm": 63, "efficiency_of_an_ideal_solar_cell_0.5_μm_thick_by_direct_absorption_percent": 13.6}, "structure": {"cell": {"a": 6.422, "c": 15.047}, "sites": [["Fr", "4e", 0, 0, 0.1248], ["K", "2c", 0, 0.5, 0.25], ["Ga", "2d", 0, 0.5, 0.75], ["Ga", "8i", 0.1917, 0, 0.3604], ["Ga", "8i", 0.2914, 0, 0.5262]], "relaxed_in": "r²SCAN", "starting_structure": "a guess, made by putting other elements into another crystal's structure, with its cell estimated from like compounds, by learned potentials and a fit to DFT's volumes"}, "ground_state": {"method": "r²SCAN", "program": "dft", "energy_above_hull_meV_per_atom": 0, "magnetic_order": "none"}, "notes_on_the_results": {"notes": ["Every transition is moved up by 0.19 eV, which makes the least direct gap 0.71 eV, as in HSE06. The band gap in HSE06 is 0.51 eV, and without phonons nothing is absorbed between the two.", "The transition across r²SCAN's least direct gap, at a point near k = (0.37, 0.37, 1), is allowed: its Kane energy 2|p|²/m is 2.30 eV, as a mean over polarisations (3.4 across c and 0.00 along c).", "Some polarisation reaches 1 per μm at 0.71 eV, and at 0.86 eV all of them do, a spread of 0.14 eV. By axis, it is first reached at 0.71 eV across c and 0.86 eV along c.", "Up to 8 eV, the mean ε₂, smoothed by 0.1 eV, has peaks of 30 at 1.1 eV and 31 at 2.4 eV.", "Light of 589 nm lies above the direct gap, so the index there is the real part of a complex one, which we haven't tested and which can change fast with the wavelength. The mean index doesn't rise from 656 nm to 486, where it is 5.01 and 3.98, so it has no Abbe number.", "Sunlight (AM1.5G) offers 66.4 mA/cm² above the band gap of 0.51 eV, of which a film 500 nm thick on a mirror, with no reflection at its front, absorbs 59.2 by direct transitions. With only the radiative loss of a perfect absorber with that gap, a film's efficiency would be 13.6%.", "The onsets share the error of HSE06's gap. In our tests on 27 semiconductors to which it gave under 1 eV, HSE06 missed the measured gap by 0.2 eV on average.", "The remaining notes are on the crystal's structure and ground state.", "In r²SCAN, a gap as narrow as this crystal's is often half the real one, or less."]}, "run_times": {"this_property": ["HSE06 single point with band energies (12 atoms, 75 k-points, bands at 12 k-points): 35 s on 32 vCPUs (Intel Xeon).", "r²SCAN single point with independent-particle optics, 2 runs (12 atoms, 147 k-points): 28 s (1 k-point for the optics, 19 empty bands) and 5.7 min (57 empty bands, k·p interpolation between the k-points) on 4 vCPUs (AMD EPYC).", "Together these used 43 vCPU-minutes."]}}